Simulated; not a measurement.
{"step": "SiH3Cl* → SiH2Cl* + H*", "covered_by": "dmap*, 3 in the cell, or 1.9 a nm²", "abbreviations": {"dmap": "1-dimethylamino-2-propoxide, C5H12NO"}, "face": "NiSi(111)", "about": "Part of a network of reactions for the thermal atomic layer deposition of NiSi on itself. The slab was cut from the crystal at rev-vdW-DF2's lattice (a = 5.156, b = 3.364, c = 5.600 Å), and is 8.2 Å thick, with its lowest 57% of atoms held and Ni and Si outermost. In rev-vdW-DF2 it had the lowest surface energy, by only 1 to 3%, of 39 endings of 9 low-index faces that aren't polar, each in its smallest cell, at chemical potentials midway between those of the film's equilibria with its two neighbouring solids. In rev-vdW-DF2's tests of this slab with Cl, CO and an adatom, a finer k-mesh than the energies' moved an energy of adsorption by up to 0.01 eV (0.8%), a wider cell (where the site was the same) by 0.009 eV (0.7%), and more held layers by 0.03 eV (2.3%), where the percentages are of those energies' mean size.", "method": "Plane-wave PAW DFT in our DFT code. rev-vdW-DF2 made the structures and vibrations, from starts that learned potentials proposed, and r²SCAN+rVV10, optB88-vdW and RPBE are single points on those structures. optB88-vdW is close kin to rev-vdW-DF2, so their agreement shows little. RPBE has no dispersion, so it binds large fragments too weakly, to the slab and to each other. A star marks what is adsorbed. Energies are electronic, with no zero-point energy unless they say so. PET-MAD ran with D3 dispersion. The slab is Ni56Si64, with its lowest 68 atoms held, in a cell of 1.54 nm² by 27.5 Å, with a dipole correction. Its k-mesh is 2×2 shifted for structures and 3×3 shifted for energies, which are extrapolated from a Gaussian smearing of 0.2 eV. Each energy had a search for lower electronic states. rev-vdW-DF2's also tested for a magnet, and the other methods have spin only where it found one. In a bond or a structure the slab's atoms are marked (s) and the layer's (l), and z is from the slab's highest atom under the layer alone. Atoms count as bonded within 1.22 times the sum of their covalent radii plus 0.1 Å, and hollows of different stacking aren't told apart. Wavenumbers are with the slab held still, so by the reduced mass the stretch of a bond to one of its atoms is too low, by up to about half where that atom is much the lighter. The layer is held still too, so the stretch of a heavy atom's bond to one of its light atoms can be several times too low. The layer's copies are spectators, and whatever the equation names is added to them. Every structure has that same count, which stay whole on the slab but are arranged anew, and its energy is taken against the layer alone, as its own search arranged it, which needn't be the lowest way. What is added can squeeze the spectators into the rest of a small cell, which can cost more than on a wide face at this coverage. Only a metal atom that is added, bare or in a complex, may bond to spectators, and not if one of its ligands is their like. Any other bond to one counts as another species, and so as another step. Whether such a layer would form, or last at a process's temperature, isn't tested here. Each reactant and product is at its lowest found, in a cell of its own with the whole layer. But SiH3Cl* was sought by landing the free molecule, so a lower form may lie behind a barrier. A path may pass through such a form, and the values still count from the given one.", "the_layer_alone_in_rev-vdW-DF2": {"copies_by_their_bonds": {"N to 1 Si; O to 1 Si": 3}}, "search": "The learned potential PET-MAD began 18 scans and 40 guesses with the bonds half made, tried tops in 64 further arrangements of the spectators, and refined the lowest. DFT tried 3 of its lowest paths, and a lower one may exist. Moves between sites, of the spectators too, are taken to be faster than the step.", "known_errors": ["Against 15 barriers of small molecules on Ru, Rh, Ir and NiAl, derived from measurements (three are those of functionals that match molecular beams, one of them RPBE), the mean absolute error was 0.41 eV (46% of the mean size) in rev-vdW-DF2, 0.50 (55%) in r²SCAN+rVV10, 0.35 (39%) in optB88-vdW and 0.16 (18%) in RPBE. On average rev-vdW-DF2 put the 7 from the gas 0.56 eV (77%) too low, the 5 splittings on the surface 0.29 eV (31%) too low and the 3 recombinations 0.28 eV (22%) too high. In rev-vdW-DF2, 29 differences between them of over 0.2 eV (0.87 on average) were 58% off, and 86% had the right sign. So rev-vdW-DF2 missed our pass mark (0.2 eV and 25%, with differences under 50% off and 85% right in sign). RPBE met it. Trends between faces are barely tested. No measured case had a halogen, a precursor or a large ligand, or was on Mo or a silicide.", "That check is of clean faces. Among spectators only two values were checked, water's binding among O on Ru and CO's barrier to burning among O on Rh (with 0.44 of a layer, against the measured 0.5), and the mean absolute error was 0.18 eV (20% of the mean size) in rev-vdW-DF2, 0.33 (37%) in r²SCAN+rVV10, 0.18 (21%) in optB88-vdW and 0.27 (30%) in RPBE. These are too few for a pass.", "A lower arrangement may exist. A fragment that is no step's reactant has seldom had such a start.", "Of 161 random states and tops on covered faces, a search twice as long from another seed found one lower by over 0.1 eV for 29 (18%), by 1.12 eV at most, and only a higher one for 25. It found one for 1 of the 2 that had none.", "In 14 random cases with no spin in the narrower cells, VASP's r²SCAN+rVV10 gave the saddles' heights over their two ends within 0.008 eV of this program's on average (1.0% of their mean size), and 0.04 eV at worst."], "outcome": "The top is a saddle that was converged on DFT's forces, with a negative curvature along its mode. DFT relaxations from its two sides gave the structures before and after it. Those could stop at 0.05 eV/Å, so either may be a shelf and no true minimum.", "top_above_the_reactants_eV": {"covered": {"rev-vdW-DF2": 0.15, "r²SCAN+rVV10": 0.18, "optB88-vdW": 0.15, "RPBE": 0.17, "range": "0.03 eV, 18% of their mean size (0.03 eV without RPBE)"}, "clean": {"rev-vdW-DF2": 0.17, "r²SCAN+rVV10": 0.14, "optB88-vdW": 0.22, "RPBE": 0.27}}, "top_above_the_free_molecule_eV": {"covered": {"rev-vdW-DF2": -0.52, "r²SCAN+rVV10": -0.67, "optB88-vdW": -0.55, "RPBE": 0.58, "range": "1.25 eV, 216% of their mean size (0.15 eV without RPBE)", "signs": "differ, but only by RPBE's"}, "clean": {"rev-vdW-DF2": -0.18, "r²SCAN+rVV10": -0.23, "optB88-vdW": -0.19, "RPBE": 0.45}}, "top_above_the_products_eV": {"covered": {"rev-vdW-DF2": 1.05, "r²SCAN+rVV10": 1.1, "optB88-vdW": 1.09, "RPBE": 1.27, "range": "0.22 eV, 20% of their mean size (0.05 eV without RPBE)"}, "clean": {"rev-vdW-DF2": 1.43, "r²SCAN+rVV10": 1.61, "optB88-vdW": 1.47, "RPBE": 1.48}}, "reaction_energy_eV": {"covered": {"rev-vdW-DF2": -0.9, "r²SCAN+rVV10": -0.92, "optB88-vdW": -0.94, "RPBE": -1.1, "range": "0.20 eV, 21% of their mean size (0.04 eV without RPBE)", "signs": "agree"}, "clean": {"rev-vdW-DF2": -1.26, "r²SCAN+rVV10": -1.47, "optB88-vdW": -1.24, "RPBE": -1.21}}, "rise_of_the_top_from_the_clean_face_eV": {"rev-vdW-DF2": -0.33, "r²SCAN+rVV10": -0.44, "optB88-vdW": -0.36, "RPBE": 0.13, "range": "0.57 eV, 181% of their mean size (0.11 eV without RPBE)", "signs": "differ, but only by RPBE's"}, "entrance": "PET-MAD pressed the molecule through the layer onto the slab and lifted it off in several ways, and DFT relaxed only the highest point of the lowest one or two, with the height of its centre held and springs that keep its bonds from stretching far, which can raise it. A point whose layer then moved by over 0.8 Å is passed over, so the easiest way in may be lower. It lay 4.4 Å from the slab, and at -0.27 eV against the free molecule in rev-vdW-DF2. So no clear barrier over the gas was seen, but the potential may hide one further in. The layer moved by up to 0.4 Å in that relaxation, so a point further in may lie higher.", "rates": {"about": "By transition-state theory, at kT/h over the highest in free energy of the top and the two sides, with no tunnelling, diffusion or count of equivalent paths. Where two fragments meet, a constant is per site, and is to be multiplied by both coverages. The adsorbate's atoms vibrate harmonically on a rigid slab, with imaginary modes and those under 50 cm⁻¹ raised to that, which understates the entropy of what is loosely bound. They leave out the layer's own vibrations and the entropy of its arrangements.", "°C": [200, 300, 400], "forward": {"rev-vdW-DF2_zero_point_change_to_the_top_eV": -0.06, "rev-vdW-DF2_prefactor_over_the_top_at_300_°C_per_s": "2.3e+12", "log10_rate_constant_per_s": {"rev-vdW-DF2": [11.4, 11.6, 11.8], "r²SCAN+rVV10": [11.1, 11.4, 11.5], "optB88-vdW": [11.4, 11.6, 11.7], "RPBE": [11.2, 11.4, 11.6], "range": [0.3, 0.2, 0.3], "range_without_RPBE": [0.3, 0.2, 0.3]}}, "backward": {"rev-vdW-DF2_zero_point_change_to_the_top_eV": -0.05, "rev-vdW-DF2_prefactor_over_the_top_at_300_°C_per_s": "2.4e+12", "log10_rate_constant_per_s": {"rev-vdW-DF2": [1.7, 3.6, 4.9], "r²SCAN+rVV10": [1.2, 3.2, 4.5], "optB88-vdW": [1.3, 3.2, 4.6], "RPBE": [-0.7, 1.6, 3.3], "range": [2.4, 2.0, 1.6], "range_without_RPBE": [0.5, 0.4, 0.4]}}, "from_the_gas": {"about": "Of an ideal gas that is trapped at every collision, and then either leaves or takes this step, on 15 sites a nm². It assumes a free way to where the path begins, which may be a ready hole in the layer, so the real chance may be orders of magnitude lower.", "collisions_per_site_and_s_at_10_Pa": [9900.0, 9000.0, 8300.0], "log10_chance_per_collision_if_the_way_in_is_free": {"rev-vdW-DF2": [0.0, -0.1, -0.2], "r²SCAN+rVV10": [0.0, 0.0, 0.0], "optB88-vdW": [0.0, 0.0, -0.1], "RPBE": [-10.0, -8.8, -8.0], "range": [10.0, 8.8, 8.0], "range_without_RPBE": [0.0, 0.1, 0.2]}}}, "in_rev-vdW-DF2": {"apart": {"SiH3Cl*": "Si to 1 Ni and 1 Si; H to 1 Ni", "H*": "H to 1 Si", "SiH2Cl*": "Si to 1 Ni"}, "along_the_path": {"before": {"eV_against_the_top_on_the_structures_mesh": -0.14, "parting_Si1–H2_Å": 1.59, "bonded": "Si to 1 Ni and 1 Si; H to 1 Ni"}, "top": {"eV_against_the_top_on_the_structures_mesh": 0.0, "parting_Si1–H2_Å": 1.9, "bonded": "Si to 1 Si; H to 1 Ni"}, "after": {"eV_against_the_top_on_the_structures_mesh": -0.42, "parting_Si1–H2_Å": 3.08, "bonded": "Si to 1 Si; H to 1 Ni"}}, "at_the_top": {"bonds_to_the_slab_Å": {"Si1–Si(s)": [2.37], "H2–Ni(s)": [1.58]}, "own_bonds_Å": {"Si1–H2": 1.9, "Si1–H3": 1.5, "Si1–H4": 1.51, "Si1–Cl5": 2.23}, "bader_charge_e": -0.36, "bader_charges_e": {"Si1": 1.98, "H2": -0.3, "H3": -0.65, "H4": -0.64, "Cl5": -0.75}, "work_function_eV": {"the_layer_alone": 2.56, "with_it": 3.13}, "wavenumbers_cm-1": "104i 82 89 137 223 355 376 427 559 775 809 836 1458 2047 2140", "to_the_nearest_spectators_Å": ["H3–H(l) 2.13", "Si1–O(l) 3.02", "Si1–H(l) 3.10"], "structure_Å": "Si1 0.00 0.00 2.26; H2 -0.56 -1.47 1.19; H3 1.42 -0.28 2.64; H4 -0.47 1.22 3.00; Cl5 -0.89 -1.44 3.71; Si(s) 0.34 0.52 -0.03; Ni(s) -0.85 -1.66 -0.35; H(l) 3.12 -1.36 3.32; O(l) -2.87 0.16 1.31; H(l) 2.24 1.67 3.59"}}, "notes": ["SiH3Cl* is bound differently on the clean face (no bond to the slab), so the two faces' values are of unlike states.", "Some of the clean face's values are from a cell of another width.", "On the clean face, the saddle's mode hardly changes the reacting Si–H distance, so it's mainly another motion, such as a turn, a slide or an approach to the slab.", "The two faces' tops are bound in unlike ways, so their difference includes a change of path.", "In RPBE the reactant lies above the free molecule at this structure, so barriers and rates from that state mean little there."], "run_times": ["a search for a fragment's layers with the learned potential PET-MAD (272 atoms): 9,160 s on 16 vCPUs (AMD EPYC).", "anneals by molecular dynamics, and relaxations with a learned potential, and not DFT (177 atoms): 153 s on one shared H100.", "relaxations with a learned potential, and not DFT (177 atoms): 2 s on one shared H100.", "rev-vdW-DF2 relaxation of a slab in our DFT code, 4 runs (177 atoms): 172 to 348 s each on 16 vCPUs (AMD EPYC).", "rev-vdW-DF2 single point on a slab in our DFT code, with a search for lower electronic states, 4 runs (177 to 182 atoms): 72 to 1,631 s each on 16 vCPUs (AMD EPYC, Intel Xeon).", "a search for a fragment's poses with the learned potential PET-MAD (125 atoms): 343 s on 16 vCPUs (AMD EPYC).", "a search for a step's saddles with the learned potential PET-MAD, 2 runs (125 to 182 atoms): 1,861 to 2,522 s each on 16 vCPUs (Intel Xeon).", "a search for a fragment's poses among spectators with the learned potential PET-MAD (182 atoms): 2,610 s on 16 vCPUs (Intel Xeon).", "rev-vdW-DF2 search for a saddle and its ends in our DFT code, with the learned potential PET-MAD choosing the steps (182 atoms): 4,083 s on 16 vCPUs (Intel Xeon).", "r²SCAN+rVV10 single point on a slab in our DFT code, with a search for lower electronic states, 2 runs (177 to 182 atoms): 479 to 1,168 s each on 16 vCPUs (Intel Xeon).", "optB88-vdW single point on a slab in our DFT code, with a search for lower electronic states, 2 runs (177 to 182 atoms): 128 to 165 s each on 16 vCPUs (Intel Xeon).", "RPBE single point on a slab in our DFT code, with a search for lower electronic states, 2 runs (177 to 182 atoms): 104 to 108 s each on 16 vCPUs (AMD EPYC, Intel Xeon).", "rev-vdW-DF2 force constants of an adsorbate by finite differences in our DFT code (182 atoms): 1,001 s on 16 vCPUs (AMD EPYC)."]}